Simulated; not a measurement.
{"material": "amorphous Dy₀.₆Si₀.₄O₁.₂₄N₀.₃₁ on GaN", "family": "amorphous insulators on GaN and silicon carbide", "design": {"channel": "GaN", "host": "Dy", "guest": "Si", "share": 0.4, "nitrogen": 0.2}, "what": "one periodic stack of amorphous Dy₀.₆Si₀.₄O₁.₂₄N₀.₃₁ and GaN(0001), with two interfaces", "formula": "Dy27Ga120H18N135O63Si18", "method": "Quenched from the melt with the learned potential PET-MAD, and partly relaxed in r²SCAN (our DFT code) with the channel's inner planes held. The barriers use this stack's line-up, HSE06 edges for the channel, and dielectric-dependent PBE0 edges for the vibrating glass. The channel is two mirrored halves, whose backs are capped with hydrogen and face each other across a gap.", "check_against_measurements": {"summary": "Barriers for holes were compared with 18 photoemission values from three groups, mostly of simple oxides on GaN. A change of insulator within one group's values was 0.63 eV off, against 1.03 eV for predicting no change, but among the metal oxides alone it was hardly better than predicting no change. Barriers for electrons failed the same check (1.6 eV off, no better than no change), and oxynitrides, the interface's own dipole and the other properties are unchecked.", "properties": {"barrier for holes": {"bar": "missed, with an error in a change of 0.63 eV, where 0.5 was allowed and predicting no change gives 1.03", "least_change_taken_as_resolved": "0.65 eV"}}, "failed": {"barrier for electrons": "an error in a change of 1.63 eV, against a bar of 0.50 and 1.60 for predicting no change"}}, "known_limit": "Against 12 measured cases on GaN and SiC, ten of this method's conduction edges were within about 0.8 eV, as often high as low. MgO's was about 3 eV too low, and that of an oxide of Al and Ti 1.5 eV too high. So a change in the barrier for electrons between insulators was no better than predicting none. Where our DFT code holds a lanthanide's 4f shell in the core, it uses pslibrary's PAW files with an added f projector. That projector was set by agreement with VASP, so a repeat in VASP isn't wholly independent.", "caveats": ["The learned potential treated Dy as Y. DFT has Dy with its 4f shell in the core, so the edges leave out any 4f levels.", "By our own rule, a cell is partly crystallised if its cations' strongest Bragg peak is over half a perfect crystal's. Glassy ones have 0.15 to 0.4 of it, and some lie between.", "The hybrid's gaps of these glasses can miss those of real films by about 2 eV either way. Silica's is 9.9 eV against a measured 8.9 (Afanas'ev and Stesmans, 2000), and MgO's barriers on GaN are 2.3 eV for holes and 0.1 for electrons, against a measured 1.2 and 2.8 (Supardan and colleagues, 2019)."], "quench_ps": 13.8, "partly_crystallised": false, "strongest_bragg_peak_of_the_cations": 0.247, "barriers_ev": {"electrons": 1.539, "holes": 0.657}, "r2scan_gap_at_one_k_point_ev": 2.135, "largest_force_left_ev_angstrom": 0.071, "structure_from_learned_potential": {"lattice_angstrom": [[9.567, 5.524, 0.0], [-9.567, 5.524, 0.0], [0.0, 0.0, 46.096]], "sites_fractional": [["Ga", 0.9987, 0.4914, 0.6105], ["Ga", 0.1644, 0.8277, 0.6097], ["Ga", 0.0053, 0.0098, 0.6106], ["Ga", 0.1713, 0.3389, 0.6109], ["Ga", 0.3356, 0.6742, 0.6085], ["Ga", 0.3306, 0.1638, 0.6119], ["Ga", 0.4974, 0.5, 0.6045], ["Ga", 0.6679, 0.8316, 0.6108], ["Ga", 0.4992, 0.0056, 0.6082], ["Ga", 0.6683, 0.3389, 0.6057], ["Ga", 0.8377, 0.6715, 0.6054], ["Ga", 0.8246, 0.1588, 0.6059], ["N", 0.1626, 0.6613, 0.5951], ["N", 0.3282, 0.9978, 0.5954], ["N", 0.1703, 0.1717, 0.5954], ["N", 0.3326, 0.5041, 0.5944], ["N", 0.5057, 0.8403, 0.5952], ["N", 0.4956, 0.3297, 0.5945], ["N", 0.6675, 0.6675, 0.5938], ["N", 0.8345, 0.9946, 0.5948], ["N", 0.6644, 0.1715, 0.5932], ["N", 0.8384, 0.503, 0.5943], ["N", 0.0032, 0.8408, 0.5957], ["N", 0.9991, 0.3275, 0.5952], ["Ga", 0.1658, 0.6658, 0.5528], ["Ga", 0.3324, 0.0, 0.553], ["Ga", 0.1674, 0.1675, 0.5532], ["Ga", 0.3318, 0.5001, 0.5521], ["Ga", 0.5014, 0.8344, 0.5528], ["Ga", 0.4982, 0.3313, 0.552], ["Ga", 0.667, 0.6679, 0.5517], ["Ga", 0.8338, 0.9982, 0.5526], ["Ga", 0.6661, 0.1668, 0.5514], ["Ga", 0.835, 0.5003, 0.5519], ["Ga", 0.0017, 0.8359, 0.5527], ["Ga", 0.0007, 0.333, 0.5528], ["N", 0.0, 0.5, 0.5385], ["N", 0.1667, 0.8333, 0.5385], ["N", 0.0, 0.0, 0.5385], ["N", 0.1667, 0.3333, 0.5385], ["N", 0.3333, 0.6667, 0.5385], ["N", 0.3333, 0.1667, 0.5385], ["N", 0.5, 0.5, 0.5385], ["N", 0.6667, 0.8333, 0.5385], ["N", 0.5, 0.0, 0.5385], ["N", 0.6667, 0.3333, 0.5385], ["N", 0.8333, 0.6667, 0.5385], ["N", 0.8333, 0.1667, 0.5385], ["Ga", 0.0, 0.5, 0.496], ["Ga", 0.1667, 0.8333, 0.496], ["Ga", 0.0, 0.0, 0.496], ["Ga", 0.1667, 0.3333, 0.496], ["Ga", 0.3333, 0.6667, 0.496], ["Ga", 0.3333, 0.1667, 0.496], ["Ga", 0.5, 0.5, 0.496], ["Ga", 0.6667, 0.8333, 0.496], ["Ga", 0.5, 0.0, 0.496], ["Ga", 0.6667, 0.3333, 0.496], ["Ga", 0.8333, 0.6667, 0.496], ["Ga", 0.8333, 0.1667, 0.496], ["N", 0.1667, 0.6667, 0.4821], ["N", 0.3333, 1.0, 0.4821], ["N", 0.1667, 0.1667, 0.4821], ["N", 0.3333, 0.5, 0.4821], ["N", 0.5, 0.8333, 0.4821], ["N", 0.5, 0.3333, 0.4821], ["N", 0.6667, 0.6667, 0.4821], ["N", 0.8333, 1.0, 0.4821], ["N", 0.6667, 0.1667, 0.4821], ["N", 0.8333, 0.5, 0.4821], ["N", 0.0, 0.8333, 0.4821], ["N", 1.0, 0.3333, 0.4821], ["Ga", 0.1667, 0.6667, 0.4397], ["Ga", 0.3333, 1.0, 0.4397], ["Ga", 0.1667, 0.1667, 0.4397], ["Ga", 0.3333, 0.5, 0.4397], ["Ga", 0.5, 0.8333, 0.4397], ["Ga", 0.5, 0.3333, 0.4397], ["Ga", 0.6667, 0.6667, 0.4397], ["Ga", 0.8333, 1.0, 0.4397], ["Ga", 0.6667, 0.1667, 0.4397], ["Ga", 0.8333, 0.5, 0.4397], ["Ga", 0.0, 0.8333, 0.4397], ["Ga", 1.0, 0.3333, 0.4397], ["N", 0.0, 0.5, 0.4258], ["N", 0.1667, 0.8333, 0.4258], ["N", 0.0, 0.0, 0.4258], ["N", 0.1667, 0.3333, 0.4258], ["N", 0.3333, 0.6667, 0.4258], ["N", 0.3333, 0.1667, 0.4258], ["N", 0.5, 0.5, 0.4258], ["N", 0.6667, 0.8333, 0.4258], ["N", 0.5, 0.0, 0.4258], ["N", 0.6667, 0.3333, 0.4258], ["N", 0.8333, 0.6667, 0.4258], ["N", 0.8333, 0.1667, 0.4258], ["Ga", 0.0, 0.5, 0.3833], ["Ga", 0.1667, 0.8333, 0.3833], ["Ga", 0.0, 0.0, 0.3833], ["Ga", 0.1667, 0.3333, 0.3833], ["Ga", 0.3333, 0.6667, 0.3833], ["Ga", 0.3333, 0.1667, 0.3833], ["Ga", 0.5, 0.5, 0.3833], ["Ga", 0.6667, 0.8333, 0.3833], ["Ga", 0.5, 0.0, 0.3833], ["Ga", 0.6667, 0.3333, 0.3833], ["Ga", 0.8333, 0.6667, 0.3833], ["Ga", 0.8333, 0.1667, 0.3833], ["N", 0.1667, 0.6667, 0.3694], ["N", 0.3333, 1.0, 0.3694], ["N", 0.1667, 0.1667, 0.3694], ["N", 0.3333, 0.5, 0.3694], ["N", 0.5, 0.8333, 0.3694], ["N", 0.5, 0.3333, 0.3694], ["N", 0.6667, 0.6667, 0.3694], ["N", 0.8333, 1.0, 0.3694], ["N", 0.6667, 0.1667, 0.3694], ["N", 0.8333, 0.5, 0.3694], ["N", 0.0, 0.8333, 0.3694], ["N", 1.0, 0.3333, 0.3694], ["H", 0.3333, 1.0, 0.3473], ["H", 0.1667, 0.1667, 0.3473], ["H", 0.3333, 0.5, 0.3473], ["H", 0.5, 0.8333, 0.3473], ["H", 0.6667, 0.6667, 0.3473], ["H", 0.6667, 0.1667, 0.3473], ["H", 0.8333, 0.5, 0.3473], ["H", 0.0, 0.8333, 0.3473], ["H", 1.0, 0.3333, 0.3473], ["Ga", 0.0049, 0.4982, 0.0006], ["Ga", 0.1629, 0.8282, 0.9983], ["Ga", 0.0035, 0.0036, 0.9971], ["Ga", 0.1764, 0.3351, 0.002], ["Ga", 0.3381, 0.6704, 0.006], ["Ga", 0.3343, 0.1594, 0.0004], ["Ga", 0.4988, 0.5021, 0.0005], ["Ga", 0.6691, 0.8368, 0.0011], ["Ga", 0.4977, 0.9972, 0.0002], ["Ga", 0.6639, 0.3363, 0.9992], ["Ga", 0.8349, 0.6661, 0.9998], ["Ga", 0.8329, 0.1714, 0.0002], ["N", 0.1653, 0.6652, 0.0147], ["N", 0.3308, 0.9937, 0.0146], ["N", 0.1691, 0.1631, 0.0139], ["N", 0.3377, 0.503, 0.0166], ["N", 0.5067, 0.8395, 0.0164], ["N", 0.4966, 0.3314, 0.0138], ["N", 0.6706, 0.6705, 0.014], ["N", 0.8374, 0.0053, 0.0127], ["N", 0.6643, 0.1688, 0.0129], ["N", 0.8359, 0.4978, 0.0134], ["N", 0.9987, 0.8348, 0.0125], ["N", 0.0042, 0.3319, 0.0138], ["Ga", 0.1656, 0.667, 0.0569], ["Ga", 0.3328, 0.9989, 0.0564], ["Ga", 0.1668, 0.1652, 0.0562], ["Ga", 0.3344, 0.4998, 0.0578], ["Ga", 0.502, 0.8353, 0.0577], ["Ga", 0.4992, 0.3328, 0.0562], ["Ga", 0.6673, 0.6674, 0.0563], ["Ga", 0.8347, 0.0008, 0.0557], ["Ga", 0.6659, 0.1669, 0.0559], ["Ga", 0.8334, 0.4996, 0.0561], ["Ga", 0.0001, 0.8341, 0.0554], ["Ga", 0.0007, 0.3332, 0.0564], ["N", 0.0, 0.5, 0.0702], ["N", 0.1667, 0.8333, 0.0702], ["N", 0.0, 0.0, 0.0702], ["N", 0.1667, 0.3333, 0.0702], ["N", 0.3333, 0.6667, 0.0702], ["N", 0.3333, 0.1667, 0.0702], ["N", 0.5, 0.5, 0.0702], ["N", 0.6667, 0.8333, 0.0702], ["N", 0.5, 0.0, 0.0702], ["N", 0.6667, 0.3333, 0.0702], ["N", 0.8333, 0.6667, 0.0702], ["N", 0.8333, 0.1667, 0.0702], ["Ga", 0.0, 0.5, 0.1127], ["Ga", 0.1667, 0.8333, 0.1127], ["Ga", 0.0, 0.0, 0.1127], ["Ga", 0.1667, 0.3333, 0.1127], ["Ga", 0.3333, 0.6667, 0.1127], ["Ga", 0.3333, 0.1667, 0.1127], ["Ga", 0.5, 0.5, 0.1127], ["Ga", 0.6667, 0.8333, 0.1127], ["Ga", 0.5, 0.0, 0.1127], ["Ga", 0.6667, 0.3333, 0.1127], ["Ga", 0.8333, 0.6667, 0.1127], ["Ga", 0.8333, 0.1667, 0.1127], ["N", 0.1667, 0.6667, 0.1266], ["N", 0.3333, 1.0, 0.1266], ["N", 0.1667, 0.1667, 0.1266], ["N", 0.3333, 0.5, 0.1266], ["N", 0.5, 0.8333, 0.1266], ["N", 0.5, 0.3333, 0.1266], ["N", 0.6667, 0.6667, 0.1266], ["N", 0.8333, 1.0, 0.1266], ["N", 0.6667, 0.1667, 0.1266], ["N", 0.8333, 0.5, 0.1266], ["N", 0.0, 0.8333, 0.1266], ["N", 1.0, 0.3333, 0.1266], ["Ga", 0.1667, 0.6667, 0.169], ["Ga", 0.3333, 1.0, 0.169], ["Ga", 0.1667, 0.1667, 0.169], ["Ga", 0.3333, 0.5, 0.169], ["Ga", 0.5, 0.8333, 0.169], ["Ga", 0.5, 0.3333, 0.169], ["Ga", 0.6667, 0.6667, 0.169], ["Ga", 0.8333, 1.0, 0.169], ["Ga", 0.6667, 0.1667, 0.169], ["Ga", 0.8333, 0.5, 0.169], ["Ga", 0.0, 0.8333, 0.169], ["Ga", 1.0, 0.3333, 0.169], ["N", 0.0, 0.5, 0.1829], ["N", 0.1667, 0.8333, 0.1829], ["N", 0.0, 0.0, 0.1829], ["N", 0.1667, 0.3333, 0.1829], ["N", 0.3333, 0.6667, 0.1829], ["N", 0.3333, 0.1667, 0.1829], ["N", 0.5, 0.5, 0.1829], ["N", 0.6667, 0.8333, 0.1829], ["N", 0.5, 0.0, 0.1829], ["N", 0.6667, 0.3333, 0.1829], ["N", 0.8333, 0.6667, 0.1829], ["N", 0.8333, 0.1667, 0.1829], ["Ga", 0.0, 0.5, 0.2254], ["Ga", 0.1667, 0.8333, 0.2254], ["Ga", 0.0, 0.0, 0.2254], ["Ga", 0.1667, 0.3333, 0.2254], ["Ga", 0.3333, 0.6667, 0.2254], ["Ga", 0.3333, 0.1667, 0.2254], ["Ga", 0.5, 0.5, 0.2254], ["Ga", 0.6667, 0.8333, 0.2254], ["Ga", 0.5, 0.0, 0.2254], ["Ga", 0.6667, 0.3333, 0.2254], ["Ga", 0.8333, 0.6667, 0.2254], ["Ga", 0.8333, 0.1667, 0.2254], ["N", 0.1667, 0.6667, 0.2393], ["N", 0.3333, 1.0, 0.2393], ["N", 0.1667, 0.1667, 0.2393], ["N", 0.3333, 0.5, 0.2393], ["N", 0.5, 0.8333, 0.2393], ["N", 0.5, 0.3333, 0.2393], ["N", 0.6667, 0.6667, 0.2393], ["N", 0.8333, 1.0, 0.2393], ["N", 0.6667, 0.1667, 0.2393], ["N", 0.8333, 0.5, 0.2393], ["N", 0.0, 0.8333, 0.2393], ["N", 1.0, 0.3333, 0.2393], ["H", 0.3333, 1.0, 0.2614], ["H", 0.1667, 0.1667, 0.2614], ["H", 0.3333, 0.5, 0.2614], ["H", 0.5, 0.8333, 0.2614], ["H", 0.6667, 0.6667, 0.2614], ["H", 0.6667, 0.1667, 0.2614], ["H", 0.8333, 0.5, 0.2614], ["H", 0.0, 0.8333, 0.2614], ["H", 1.0, 0.3333, 0.2614], ["O", 0.6719, 0.0425, 0.9065], ["O", 0.6666, 0.5395, 0.9134], ["O", 0.0239, 0.1492, 0.7662], ["Si", 0.5262, 0.2266, 0.8629], ["Dy", 0.5051, 0.4707, 0.8797], ["Si", 0.3125, 0.9582, 0.9465], ["O", 0.3229, 0.4326, 0.8474], ["O", 0.8586, 0.8756, 0.7812], ["Dy", 0.0857, 0.6252, 0.7539], ["O", 0.6717, 0.5496, 0.6907], ["O", 0.9847, 0.7725, 0.7651], ["O", 0.2632, 0.6796, 0.8462], ["Dy", 0.5468, 0.1138, 0.7379], ["Dy", 0.6022, 0.1811, 0.9252], ["N", 0.3439, 0.9815, 0.9103], ["O", 0.7022, 0.0953, 0.8135], ["O", 0.6643, 0.3815, 0.6467], ["Dy", 0.9133, 0.3138, 0.7977], ["Si", 0.2669, 0.008, 0.8809], ["N", 0.1621, 0.8197, 0.9576], ["O", 0.7209, 0.5759, 0.7714], ["O", 0.8548, 0.527, 0.8673], ["O", 0.0812, 0.4379, 0.7659], ["N", 0.7226, 0.7635, 0.7336], ["Dy", 0.9484, 0.2372, 0.6702], ["O", 0.3258, 0.7535, 0.7494], ["O", 0.1703, 0.7119, 0.7991], ["Dy", 0.0104, 0.6472, 0.9276], ["Dy", 0.6109, 0.9586, 0.6734], ["Dy", 0.5289, 0.2057, 0.6752], ["O", 0.5206, 0.5134, 0.6456], ["O", 0.033, 0.0521, 0.6525], ["O", 0.9821, 0.2971, 0.7162], ["Si", 0.6657, 0.5129, 0.947], ["N", 0.0371, 0.2852, 0.9223], ["O", 0.8228, 0.2065, 0.9595], ["Dy", 0.2588, 0.5264, 0.9334], ["Dy", 0.8192, 0.8191, 0.6852], ["Dy", 0.9894, 0.6137, 0.678], ["N", 0.1158, 0.0265, 0.8076], ["O", 0.0266, 0.4856, 0.959], ["N", 0.8436, 0.3847, 0.9156], ["Dy", 0.7408, 0.0556, 0.861], ["Si", 0.2637, 0.4086, 0.8147], ["Dy", 0.8502, 0.0476, 0.9297], ["N", 0.3936, 0.9619, 0.7056], ["O", 0.4475, 0.8453, 0.8053], ["N", 0.084, 0.2733, 0.8206], ["O", 0.8243, 0.6296, 0.9597], ["Si", 0.5673, 0.9985, 0.7939], ["N", 0.188, 0.344, 0.6528], ["N", 0.4719, 0.9681, 0.9584], ["O", 0.9748, 0.4482, 0.6501], ["Si", 0.6464, 0.7718, 0.8355], ["Si", 0.1886, 0.1969, 0.6645], ["O", 0.3088, 0.3995, 0.905], ["O", 0.8014, 0.9139, 0.8366], ["Dy", 0.1136, 0.3, 0.8746], ["O", 0.6586, 0.8733, 0.9608], ["O", 0.3534, 0.6911, 0.6475], ["O", 0.4878, 0.0851, 0.7853], ["O", 0.1336, 0.7939, 0.6488], ["Si", 0.8369, 0.3801, 0.8791], ["Si", 0.9944, 0.8684, 0.7946], ["O", 0.4976, 0.266, 0.7224], ["Dy", 0.5784, 0.4771, 0.7325], ["Si", 0.3017, 0.7041, 0.8121], ["Si", 0.8427, 0.3127, 0.7232], ["Dy", 0.3802, 0.562, 0.6734], ["O", 0.1737, 0.6328, 0.9045], ["O", 0.0112, 0.0389, 0.9575], ["O", 0.9388, 0.3377, 0.8615], ["O", 0.1801, 0.6787, 0.7049], ["O", 0.681, 0.2377, 0.8694], ["O", 0.5961, 0.7126, 0.803], ["Si", 0.8116, 0.737, 0.7594], ["Si", 0.1163, 0.1756, 0.7957], ["O", 0.1275, 0.8522, 0.8712], ["Si", 0.4991, 0.8277, 0.9498], ["O", 0.3977, 0.506, 0.7315], ["O", 0.8171, 0.008, 0.6978], ["O", 0.6452, 0.3573, 0.9589], ["O", 0.6684, 0.8142, 0.6511], ["Dy", 0.8219, 0.0187, 0.7435], ["O", 0.4648, 0.7587, 0.7039], ["N", 0.711, 0.202, 0.7006], ["O", 0.311, 0.567, 0.8003], ["O", 0.7787, 0.1131, 0.6438], ["O", 0.4989, 0.0366, 0.6473], ["O", 0.9978, 0.8048, 0.6985], ["O", 0.4628, 0.7506, 0.9184], ["O", 0.9258, 0.0647, 0.8833], ["Dy", 0.1772, 0.3344, 0.739], ["O", 0.8169, 0.6542, 0.6467], ["O", 0.5614, 0.8286, 0.8561], ["O", 0.5399, 0.5255, 0.962], ["N", 0.54, 0.3412, 0.8373], ["O", 0.895, 0.4811, 0.7224], ["O", 0.6128, 0.9555, 0.7628], ["Dy", 0.3778, 0.8108, 0.8835], ["O", 0.3309, 0.1139, 0.9594], ["Si", 0.3424, 0.7942, 0.7142], ["Dy", 0.2103, 0.2035, 0.9345], ["Dy", 0.4973, 0.71, 0.7597], ["Si", 0.665, 0.5234, 0.6564], ["O", 0.1712, 0.1936, 0.7], ["Dy", 0.0481, 0.6482, 0.8419], ["Si", 0.9369, 0.3399, 0.938], ["O", 0.9438, 0.7637, 0.8227], ["O", 0.4977, 0.2702, 0.8951], ["O", 0.8943, 0.4877, 0.8098], ["O", 0.2397, 0.3603, 0.9649], ["O", 0.7877, 0.2394, 0.7559], ["O", 0.3783, 0.6885, 0.9673], ["Dy", 0.3743, 0.1634, 0.8102], ["Dy", 0.202, 0.9475, 0.6816], ["N", 0.3914, 0.0622, 0.8538], ["Dy", 0.726, 0.5353, 0.8201], ["Dy", 0.9939, 0.9466, 0.8561], ["O", 0.6612, 0.6489, 0.8524], ["N", 0.3157, 0.1606, 0.6541], ["O", 0.1878, 0.1025, 0.8846], ["N", 0.2901, 0.3064, 0.7891]]}, "structure_after_r2scan": {"lattice_angstrom": [[9.567, 5.524, 0.0], [-9.567, 5.524, 0.0], [0.0, 0.0, 46.096]], "sites_fractional": [["Ga", 0.9976, 0.4894, 0.6108], ["Ga", 0.1631, 0.8259, 0.6099], ["Ga", 0.0042, 0.0094, 0.6102], ["Ga", 0.1712, 0.3381, 0.6107], ["Ga", 0.3343, 0.6722, 0.6085], ["Ga", 0.3291, 0.1617, 0.6115], ["Ga", 0.4963, 0.4987, 0.6041], ["Ga", 0.6664, 0.8304, 0.6109], ["Ga", 0.4984, 0.0042, 0.6083], ["Ga", 0.6673, 0.3374, 0.6058], ["Ga", 0.8363, 0.6703, 0.6058], ["Ga", 0.8239, 0.1577, 0.6062], ["N", 0.1613, 0.6599, 0.5952], ["N", 0.3272, 0.9958, 0.5954], ["N", 0.1698, 0.1708, 0.5951], ["N", 0.3322, 0.5035, 0.5941], ["N", 0.5045, 0.8389, 0.5953], ["N", 0.4951, 0.3286, 0.5943], ["N", 0.6669, 0.6667, 0.5938], ["N", 0.833, 0.9933, 0.5947], ["N", 0.6639, 0.1706, 0.5934], ["N", 0.8374, 0.5021, 0.5945], ["N", 0.0019, 0.8394, 0.5959], ["N", 0.9983, 0.3261, 0.5952], ["Ga", 0.1656, 0.6656, 0.553], ["Ga", 0.3322, 0.9997, 0.5531], ["Ga", 0.1674, 0.1676, 0.5531], ["Ga", 0.3316, 0.5001, 0.5521], ["Ga", 0.5012, 0.8343, 0.5529], ["Ga", 0.4982, 0.3311, 0.552], ["Ga", 0.6671, 0.6681, 0.5518], ["Ga", 0.8336, 0.9981, 0.5526], ["Ga", 0.666, 0.1667, 0.5516], ["Ga", 0.835, 0.5003, 0.5521], ["Ga", 0.0015, 0.8358, 0.5529], ["Ga", 0.0007, 0.3328, 0.5529], ["N", 0.0, 0.5, 0.5385], ["N", 0.1667, 0.8333, 0.5385], ["N", 0.0, 0.0, 0.5385], ["N", 0.1667, 0.3333, 0.5385], ["N", 0.3333, 0.6667, 0.5385], ["N", 0.3333, 0.1667, 0.5385], ["N", 0.5, 0.5, 0.5385], ["N", 0.6667, 0.8333, 0.5385], ["N", 0.5, 0.0, 0.5385], ["N", 0.6667, 0.3333, 0.5385], ["N", 0.8333, 0.6667, 0.5385], ["N", 0.8333, 0.1667, 0.5385], ["Ga", 0.0, 0.5, 0.496], ["Ga", 0.1667, 0.8333, 0.496], ["Ga", 0.0, 0.0, 0.496], ["Ga", 0.1667, 0.3333, 0.496], ["Ga", 0.3333, 0.6667, 0.496], ["Ga", 0.3333, 0.1667, 0.496], ["Ga", 0.5, 0.5, 0.496], ["Ga", 0.6667, 0.8333, 0.496], ["Ga", 0.5, 0.0, 0.496], ["Ga", 0.6667, 0.3333, 0.496], ["Ga", 0.8333, 0.6667, 0.496], ["Ga", 0.8333, 0.1667, 0.496], ["N", 0.1667, 0.6667, 0.4821], ["N", 0.3333, 1.0, 0.4821], ["N", 0.1667, 0.1667, 0.4821], ["N", 0.3333, 0.5, 0.4821], ["N", 0.5, 0.8333, 0.4821], ["N", 0.5, 0.3333, 0.4821], ["N", 0.6667, 0.6667, 0.4821], ["N", 0.8333, 1.0, 0.4821], ["N", 0.6667, 0.1667, 0.4821], ["N", 0.8333, 0.5, 0.4821], ["N", 0.0, 0.8333, 0.4821], ["N", 1.0, 0.3333, 0.4821], ["Ga", 0.1667, 0.6667, 0.4397], ["Ga", 0.3333, 1.0, 0.4397], ["Ga", 0.1667, 0.1667, 0.4397], ["Ga", 0.3333, 0.5, 0.4397], ["Ga", 0.5, 0.8333, 0.4397], ["Ga", 0.5, 0.3333, 0.4397], ["Ga", 0.6667, 0.6667, 0.4397], ["Ga", 0.8333, 1.0, 0.4397], ["Ga", 0.6667, 0.1667, 0.4397], ["Ga", 0.8333, 0.5, 0.4397], ["Ga", 0.0, 0.8333, 0.4397], ["Ga", 1.0, 0.3333, 0.4397], ["N", 0.0, 0.5, 0.4258], ["N", 0.1667, 0.8333, 0.4258], ["N", 0.0, 0.0, 0.4258], ["N", 0.1667, 0.3333, 0.4258], ["N", 0.3333, 0.6667, 0.4258], ["N", 0.3333, 0.1667, 0.4258], ["N", 0.5, 0.5, 0.4258], ["N", 0.6667, 0.8333, 0.4258], ["N", 0.5, 0.0, 0.4258], ["N", 0.6667, 0.3333, 0.4258], ["N", 0.8333, 0.6667, 0.4258], ["N", 0.8333, 0.1667, 0.4258], ["Ga", 0.0, 0.5, 0.3833], ["Ga", 0.1667, 0.8333, 0.3833], ["Ga", 0.0, 0.0, 0.3833], ["Ga", 0.1667, 0.3333, 0.3833], ["Ga", 0.3333, 0.6667, 0.3833], ["Ga", 0.3333, 0.1667, 0.3833], ["Ga", 0.5, 0.5, 0.3833], ["Ga", 0.6667, 0.8333, 0.3833], ["Ga", 0.5, 0.0, 0.3833], ["Ga", 0.6667, 0.3333, 0.3833], ["Ga", 0.8333, 0.6667, 0.3833], ["Ga", 0.8333, 0.1667, 0.3833], ["N", 0.1667, 0.6667, 0.3694], ["N", 0.3333, 1.0, 0.3694], ["N", 0.1667, 0.1667, 0.3694], ["N", 0.3333, 0.5, 0.3694], ["N", 0.5, 0.8333, 0.3694], ["N", 0.5, 0.3333, 0.3694], ["N", 0.6667, 0.6667, 0.3694], ["N", 0.8333, 1.0, 0.3694], ["N", 0.6667, 0.1667, 0.3694], ["N", 0.8333, 0.5, 0.3694], ["N", 0.0, 0.8333, 0.3694], ["N", 1.0, 0.3333, 0.3694], ["H", 0.3333, 1.0, 0.3473], ["H", 0.1667, 0.1667, 0.3473], ["H", 0.3333, 0.5, 0.3473], ["H", 0.5, 0.8333, 0.3473], ["H", 0.6667, 0.6667, 0.3473], ["H", 0.6667, 0.1667, 0.3473], ["H", 0.8333, 0.5, 0.3473], ["H", 0.0, 0.8333, 0.3473], ["H", 1.0, 0.3333, 0.3473], ["Ga", 0.0045, 0.4983, 0.0001], ["Ga", 0.1623, 0.8286, 0.9984], ["Ga", 0.0029, 0.0039, 0.9969], ["Ga", 0.1762, 0.3351, 0.0016], ["Ga", 0.3379, 0.6703, 0.0056], ["Ga", 0.3342, 0.1596, 0.0001], ["Ga", 0.4987, 0.5021, 0.0003], ["Ga", 0.6688, 0.8373, 0.0007], ["Ga", 0.497, 0.9967, 0.0001], ["Ga", 0.664, 0.3369, 0.999], ["Ga", 0.8345, 0.6665, 0.9995], ["Ga", 0.8323, 0.1719, 0.9996], ["N", 0.1651, 0.6648, 0.0145], ["N", 0.3309, 0.9943, 0.0146], ["N", 0.1692, 0.1633, 0.0137], ["N", 0.3376, 0.5029, 0.0164], ["N", 0.5065, 0.8393, 0.0163], ["N", 0.4968, 0.3317, 0.0136], ["N", 0.6704, 0.6709, 0.0138], ["N", 0.8369, 0.0061, 0.0124], ["N", 0.6642, 0.1692, 0.0127], ["N", 0.8361, 0.4984, 0.0131], ["N", 0.9981, 0.8351, 0.0125], ["N", 0.0037, 0.332, 0.0134], ["Ga", 0.1655, 0.6669, 0.0567], ["Ga", 0.3328, 0.999, 0.0563], ["Ga", 0.1668, 0.1652, 0.056], ["Ga", 0.3343, 0.4998, 0.0576], ["Ga", 0.5019, 0.8353, 0.0576], ["Ga", 0.4991, 0.3327, 0.056], ["Ga", 0.6674, 0.6676, 0.0561], ["Ga", 0.8346, 0.001, 0.0555], ["Ga", 0.6659, 0.167, 0.0558], ["Ga", 0.8335, 0.4997, 0.0559], ["Ga", 0.9998, 0.8341, 0.0553], ["Ga", 0.0006, 0.3332, 0.0562], ["N", 0.0, 0.5, 0.0702], ["N", 0.1667, 0.8333, 0.0702], ["N", 0.0, 0.0, 0.0702], ["N", 0.1667, 0.3333, 0.0702], ["N", 0.3333, 0.6667, 0.0702], ["N", 0.3333, 0.1667, 0.0702], ["N", 0.5, 0.5, 0.0702], ["N", 0.6667, 0.8333, 0.0702], ["N", 0.5, 0.0, 0.0702], ["N", 0.6667, 0.3333, 0.0702], ["N", 0.8333, 0.6667, 0.0702], ["N", 0.8333, 0.1667, 0.0702], ["Ga", 0.0, 0.5, 0.1127], ["Ga", 0.1667, 0.8333, 0.1127], ["Ga", 0.0, 0.0, 0.1127], ["Ga", 0.1667, 0.3333, 0.1127], ["Ga", 0.3333, 0.6667, 0.1127], ["Ga", 0.3333, 0.1667, 0.1127], ["Ga", 0.5, 0.5, 0.1127], ["Ga", 0.6667, 0.8333, 0.1127], ["Ga", 0.5, 0.0, 0.1127], ["Ga", 0.6667, 0.3333, 0.1127], ["Ga", 0.8333, 0.6667, 0.1127], ["Ga", 0.8333, 0.1667, 0.1127], ["N", 0.1667, 0.6667, 0.1266], ["N", 0.3333, 1.0, 0.1266], ["N", 0.1667, 0.1667, 0.1266], ["N", 0.3333, 0.5, 0.1266], ["N", 0.5, 0.8333, 0.1266], ["N", 0.5, 0.3333, 0.1266], ["N", 0.6667, 0.6667, 0.1266], ["N", 0.8333, 1.0, 0.1266], ["N", 0.6667, 0.1667, 0.1266], ["N", 0.8333, 0.5, 0.1266], ["N", 0.0, 0.8333, 0.1266], ["N", 1.0, 0.3333, 0.1266], ["Ga", 0.1667, 0.6667, 0.169], ["Ga", 0.3333, 1.0, 0.169], ["Ga", 0.1667, 0.1667, 0.169], ["Ga", 0.3333, 0.5, 0.169], ["Ga", 0.5, 0.8333, 0.169], ["Ga", 0.5, 0.3333, 0.169], ["Ga", 0.6667, 0.6667, 0.169], ["Ga", 0.8333, 1.0, 0.169], ["Ga", 0.6667, 0.1667, 0.169], ["Ga", 0.8333, 0.5, 0.169], ["Ga", 0.0, 0.8333, 0.169], ["Ga", 1.0, 0.3333, 0.169], ["N", 0.0, 0.5, 0.1829], ["N", 0.1667, 0.8333, 0.1829], ["N", 0.0, 0.0, 0.1829], ["N", 0.1667, 0.3333, 0.1829], ["N", 0.3333, 0.6667, 0.1829], ["N", 0.3333, 0.1667, 0.1829], ["N", 0.5, 0.5, 0.1829], ["N", 0.6667, 0.8333, 0.1829], ["N", 0.5, 0.0, 0.1829], ["N", 0.6667, 0.3333, 0.1829], ["N", 0.8333, 0.6667, 0.1829], ["N", 0.8333, 0.1667, 0.1829], ["Ga", 0.0, 0.5, 0.2254], ["Ga", 0.1667, 0.8333, 0.2254], ["Ga", 0.0, 0.0, 0.2254], ["Ga", 0.1667, 0.3333, 0.2254], ["Ga", 0.3333, 0.6667, 0.2254], ["Ga", 0.3333, 0.1667, 0.2254], ["Ga", 0.5, 0.5, 0.2254], ["Ga", 0.6667, 0.8333, 0.2254], ["Ga", 0.5, 0.0, 0.2254], ["Ga", 0.6667, 0.3333, 0.2254], ["Ga", 0.8333, 0.6667, 0.2254], ["Ga", 0.8333, 0.1667, 0.2254], ["N", 0.1667, 0.6667, 0.2393], ["N", 0.3333, 1.0, 0.2393], ["N", 0.1667, 0.1667, 0.2393], ["N", 0.3333, 0.5, 0.2393], ["N", 0.5, 0.8333, 0.2393], ["N", 0.5, 0.3333, 0.2393], ["N", 0.6667, 0.6667, 0.2393], ["N", 0.8333, 1.0, 0.2393], ["N", 0.6667, 0.1667, 0.2393], ["N", 0.8333, 0.5, 0.2393], ["N", 0.0, 0.8333, 0.2393], ["N", 1.0, 0.3333, 0.2393], ["H", 0.3333, 1.0, 0.2614], ["H", 0.1667, 0.1667, 0.2614], ["H", 0.3333, 0.5, 0.2614], ["H", 0.5, 0.8333, 0.2614], ["H", 0.6667, 0.6667, 0.2614], ["H", 0.6667, 0.1667, 0.2614], ["H", 0.8333, 0.5, 0.2614], ["H", 0.0, 0.8333, 0.2614], ["H", 1.0, 0.3333, 0.2614], ["O", 0.6692, 0.039, 0.9061], ["O", 0.6641, 0.5387, 0.9131], ["O", 0.0219, 0.1417, 0.7658], ["Si", 0.5309, 0.2191, 0.862], ["Dy", 0.5016, 0.4593, 0.8793], ["Si", 0.3118, 0.9578, 0.9466], ["O", 0.3211, 0.4259, 0.8468], ["O", 0.8539, 0.8701, 0.782], ["Dy", 0.08, 0.6192, 0.7542], ["O", 0.6586, 0.5431, 0.6907], ["O", 0.9781, 0.7657, 0.7654], ["O", 0.2601, 0.6718, 0.8462], ["Dy", 0.5425, 0.1093, 0.7378], ["Dy", 0.6027, 0.1786, 0.9255], ["N", 0.3431, 0.9793, 0.9106], ["O", 0.7009, 0.0849, 0.8131], ["O", 0.659, 0.377, 0.6469], ["Dy", 0.911, 0.3088, 0.7969], ["Si", 0.2668, 0.0042, 0.8811], ["N", 0.1607, 0.8201, 0.9578], ["O", 0.714, 0.57, 0.7718], ["O", 0.8376, 0.5223, 0.8656], ["O", 0.0777, 0.4317, 0.7652], ["N", 0.7161, 0.7578, 0.734], ["Dy", 0.9494, 0.2287, 0.6703], ["O", 0.3191, 0.7497, 0.7494], ["O", 0.1648, 0.7024, 0.7993], ["Dy", 0.013, 0.6496, 0.9278], ["Dy", 0.6105, 0.9583, 0.674], ["Dy", 0.5239, 0.2012, 0.6756], ["O", 0.5169, 0.5103, 0.645], ["O", 0.0309, 0.0558, 0.6514], ["O", 0.9801, 0.294, 0.7156], ["Si", 0.6651, 0.5128, 0.9468], ["N", 0.0353, 0.2851, 0.9217], ["O", 0.8205, 0.2065, 0.9586], ["Dy", 0.2592, 0.5249, 0.933], ["Dy", 0.8078, 0.809, 0.6863], ["Dy", 0.986, 0.6087, 0.6782], ["N", 0.1111, 0.0203, 0.808], ["O", 0.0249, 0.4857, 0.9584], ["N", 0.8415, 0.384, 0.9147], ["Dy", 0.7331, 0.0417, 0.8605], ["Si", 0.2613, 0.4019, 0.8142], ["Dy", 0.8505, 0.0488, 0.9288], ["N", 0.3877, 0.9592, 0.7056], ["O", 0.4415, 0.8396, 0.8049], ["N", 0.0807, 0.2678, 0.8202], ["O", 0.8238, 0.6308, 0.9594], ["Si", 0.5641, 0.9917, 0.7936], ["N", 0.19, 0.3438, 0.6523], ["N", 0.4708, 0.967, 0.9584], ["O", 0.9712, 0.444, 0.65], ["Si", 0.6393, 0.7618, 0.8353], ["Si", 0.1887, 0.1959, 0.6638], ["O", 0.3068, 0.3962, 0.9046], ["O", 0.7965, 0.9004, 0.8379], ["Dy", 0.1115, 0.3034, 0.8737], ["O", 0.6582, 0.8735, 0.9605], ["O", 0.3475, 0.6841, 0.6475], ["O", 0.4885, 0.0828, 0.7854], ["O", 0.1296, 0.7912, 0.6489], ["Si", 0.8368, 0.384, 0.8781], ["Si", 0.9892, 0.8612, 0.7952], ["O", 0.4936, 0.2617, 0.722], ["Dy", 0.5721, 0.4719, 0.733], ["Si", 0.2977, 0.6968, 0.8122], ["Si", 0.8389, 0.3057, 0.7228], ["Dy", 0.3815, 0.5602, 0.6737], ["O", 0.173, 0.6321, 0.9046], ["O", 0.0091, 0.0367, 0.9571], ["O", 0.9623, 0.3764, 0.8608], ["O", 0.1747, 0.6779, 0.705], ["O", 0.6905, 0.2353, 0.8669], ["O", 0.5915, 0.7111, 0.8023], ["Si", 0.8044, 0.7317, 0.7601], ["Si", 0.1133, 0.1696, 0.7955], ["O", 0.1269, 0.8476, 0.8716], ["Si", 0.4983, 0.8271, 0.9495], ["O", 0.3926, 0.5014, 0.7308], ["O", 0.8168, 0.0039, 0.6981], ["O", 0.6456, 0.3577, 0.9587], ["O", 0.6624, 0.8102, 0.6512], ["Dy", 0.8171, 0.0138, 0.744], ["O", 0.4598, 0.7567, 0.704], ["N", 0.706, 0.1926, 0.7007], ["O", 0.3079, 0.5608, 0.7999], ["O", 0.7774, 0.109, 0.6438], ["O", 0.4993, 0.0351, 0.6473], ["O", 0.99, 0.7999, 0.6982], ["O", 0.4612, 0.7508, 0.9181], ["O", 0.927, 0.0696, 0.8821], ["Dy", 0.173, 0.328, 0.7388], ["O", 0.8122, 0.6497, 0.6472], ["O", 0.5552, 0.8213, 0.8556], ["O", 0.5391, 0.525, 0.9619], ["N", 0.5364, 0.3304, 0.8364], ["O", 0.8896, 0.4738, 0.7219], ["O", 0.606, 0.9491, 0.7621], ["Dy", 0.3732, 0.8075, 0.8831], ["O", 0.3297, 0.114, 0.9592], ["Si", 0.3373, 0.7919, 0.7145], ["Dy", 0.2064, 0.2015, 0.934], ["Dy", 0.4895, 0.7043, 0.7594], ["Si", 0.6597, 0.519, 0.6565], ["O", 0.1678, 0.1893, 0.6992], ["Dy", 0.0423, 0.6346, 0.8422], ["Si", 0.9351, 0.3405, 0.9372], ["O", 0.9417, 0.7568, 0.8232], ["O", 0.5081, 0.2664, 0.8943], ["O", 0.8925, 0.4837, 0.8081], ["O", 0.239, 0.359, 0.9646], ["O", 0.7863, 0.2314, 0.7555], ["O", 0.3778, 0.6874, 0.967], ["Dy", 0.3701, 0.1544, 0.8105], ["Dy", 0.1951, 0.9439, 0.6821], ["N", 0.393, 0.0538, 0.8542], ["Dy", 0.7237, 0.5274, 0.8203], ["Dy", 0.9959, 0.945, 0.856], ["O", 0.6477, 0.635, 0.8514], ["N", 0.3123, 0.1552, 0.6535], ["O", 0.1897, 0.1, 0.8844], ["N", 0.2871, 0.2995, 0.7886]]}, "definitions": "The barrier for holes is the channel's valence edge less the insulator's, and that for electrons is the insulator's conduction edge less the channel's. By our own rule, the glass's valence edge passes over one filled level for every 20 anions, which in oxides usually puts it 0.2 to 0.7 eV under the highest, and with nitrogen can put it further. Its conduction edge passes over up to as many empty levels that are spread over fewer than ten atoms.", "run_times": ["r²SCAN and HSE06 on the channel's crystal in our DFT code (4 atoms): 11 s on 16 vCPUs (Intel Xeon).", "melt, quench and vibrations of the glass with PET-MAD, 6 runs (107 atoms): 843 to 2,946 s each on 4 vCPUs (AMD EPYC, Intel Xeon).", "r²SCAN relaxation of the glass in our DFT code, 6 runs (107 atoms): 117 to 665 s each on 16 vCPUs (AMD EPYC, Intel Xeon).", "levels of the glass in our DFT code, once with HSE06 and twice with dielectric-dependent PBE0, 6 runs (107 atoms): 347 to 951 s each on 16 vCPUs (Intel Xeon).", "melt and quench of the insulator on the channel with PET-MAD, 10 runs (291 atoms): 682 to 3,640 s each on 16 vCPUs (AMD EPYC, Intel Xeon).", "r²SCAN relaxation of the stack in our DFT code, 10 runs (381 atoms): 353 to 1,238 s each on 16 vCPUs (AMD EPYC, Intel Xeon)."]}